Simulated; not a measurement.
{"material": "amorphous SiO₂/largely crystalline HfO₂ with an oxide layer of 50% B and 50% Ca", "family": "dipole layers between amorphous silica and largely crystalline hafnia", "design": {"dopant": "Ca", "codopant": "B", "share": 50}, "added_cations_1e14_per_cm2": {"B": 3.63, "Ca": 3.63}, "method": "Learned potentials made this structure. NEP89 quenched the two films, and PET-MAD relaxed them, and then, with every mass set to 25 u, melted the middle of the stack at 5000 K, held it at 3200 K for 4.5 ps, cooled it to 1400 K in 9 ps and then to 100 K, and relaxed it. r²SCAN at 500 eV (PAW, Γ point, dipole correction) then relaxed it for up to 12 steps, towards 0.12 eV/Å. Atoms tagged 0 stayed where the potentials put them, and those tagged 2 moved as one body. The undoped stacks' and crystalline oxides' values were calculated beforehand in the DFT code, with the same PAW files. A threshold shift is the vacuum step of a blank, which is the same stack with a layer of HfO₂, less this stack's.", "check_against_measurements": "This method missed its check: for six elements, differences between mean shifts were 0.32 V off, where 0.25 was allowed and predicting no change gives 0.44. That supports a large change's direction, and not its size. The other quantities are unchecked. No measured shift was compared for B. No measured shift was compared for Ca.", "limits": "There is no silicon channel, gate metal or fixed charge, and the layer was put at the interface by hand. The potentials have no explicit long-range electrostatics. PET-MAD's energies favour large dipoles more than r²SCAN's do, so it probably exaggerates differences between layers. The slab's free faces can set its gap. The melt's height is fixed by an assumed volume for each oxide, which the added thickness mostly repeats.", "note": "This is one small glass. Its step scatters from glass to glass by 0.6 to 1.2 V, depending on the layer, so only the mean of many is a prediction. A state's shares are as the DFT code divides it among the atoms, and another division would give other shares.", "zero_of_the_shifts": "The blank only adds HfO₂ to HfO₂, which should shift nothing, yet its vacuum step lies 0.26 ± 0.05 V from that of the stack with no layer, for an unknown cause. So the zero of these shifts is unsure by about that much, and those from the blank were mostly more negative than the measured ones.", "threshold_shift_of_all_cells_V": {"mean": -0.657, "standard_error": 0.076, "cells": 128, "mean_from_the_stack_with_no_layer": -0.392}, "r2SCAN": {"vacuum_step_hafnia_less_silica_eV": -2.033, "slab_gap_eV": 3.291, "highest_filled_state_shares": {"O": 0.93, "Si": 0.01, "Hf": 0.0, "B": 0.03, "Ca": 0.03}, "lowest_empty_state_shares": {"O": 0.39, "Si": 0.0, "Hf": 0.61, "B": 0.0, "Ca": 0.0}, "threshold_shift_V": 1.486, "largest_force_left_eV_per_angstrom": 0.1, "dopants": {"B": {"effective_coordination_number": 2.87, "oxygen_bond_angstrom": 1.37, "share_of_its_oxygens_on_Si": 0.5, "share_of_its_oxygens_on_Hf": 0.25}, "Ca": {"effective_coordination_number": 4.03, "oxygen_bond_angstrom": 2.279, "share_of_its_oxygens_on_Si": 0.62, "share_of_its_oxygens_on_Hf": 0.25}}, "Si_O_Si_bridges": 40, "oxygens_on_one_Si": 16, "O_O_bonds": 0}, "structure_from_the_learned_potentials": {"cell_angstrom": [10.5, 10.5, 29.0], "elements": "O O Si Si O O O O O Si O O O Si Si Si O O Si O Si O O Si O Si O Si O O O O O O O Si Si O Si O Si Si Si O O O Si Si O Si O O O O Si O O Si O O O O O O Si O O O O O Si O Hf O O O O Hf Hf Hf O O O O O Hf O Hf O Hf O O O O Hf Hf O O Hf O O O Hf Hf Hf O O O O Hf O O Hf O O Hf Hf O O O O O O O O Hf O Hf O O O O Hf O O O Hf Hf O Hf O O Hf O B B O O O Ca B Ca B O O O O Ca O Ca O O", "tags": "010111000101001111101011001110110110000000100001010000011011101101010011221212221111212121112222121211121222112221121122122111121112122122211212111111111111111111", "positions_angstrom": [[4.548, 9.423, 6.408], [9.843, 3.431, 9.517], [1.286, 8.733, 9.017], [0.722, 2.605, 9.846], [5.496, 1.74, 15.443], [8.281, 5.909, 12.654], [8.358, 1.677, 8.578], [8.595, 7.397, 7.871], [8.01, 4.345, 7.683], [4.566, 6.562, 10.4], [7.079, 8.586, 5.918], [0.878, 1.529, 11.106], [4.397, 6.359, 8.795], [4.321, 5.8, 7.298], [7.501, 6.548, 11.326], [8.772, 8.981, 11.75], [9.836, 8.028, 12.574], [9.763, 6.439, 14.732], [9.801, 6.466, 13.095], [0.946, 1.65, 8.56], [9.376, 7.527, 9.29], [2.76, 8.645, 8.329], [5.9, 1.33, 9.804], [4.023, 1.796, 16.086], [8.089, 6.135, 5.692], [7.242, 4.876, 6.338], [9.134, 8.932, 10.153], [4.336, 1.8, 9.912], [7.341, 8.146, 11.784], [6.336, 0.711, 5.436], [4.366, 8.046, 10.832], [3.474, 5.586, 11.085], [6.229, 2.314, 7.475], [6.261, 3.776, 13.893], [7.579, 3.379, 16.09], [0.662, 1.818, 6.949], [0.393, 9.435, 6.342], [3.767, 2.085, 8.41], [6.037, 2.273, 5.878], [2.039, 2.406, 6.373], [8.977, 3.139, 8.147], [6.831, 1.205, 8.476], [1.998, 0.253, 11.25], [0.237, 0.528, 6.043], [6.647, 10.227, 7.855], [4.456, 2.57, 5.737], [3.451, 2.866, 6.992], [10.009, 9.766, 16.358], [1.895, 8.942, 5.9], [2.943, 4.09, 11.181], [9.952, 2.892, 6.864], [6.951, 3.549, 5.366], [3.434, 4.455, 7.274], [9.718, 8.455, 5.749], [8.378, 7.651, 6.284], [4.087, 1.813, 17.776], [1.84, 3.746, 10.015], [3.227, 8.516, 6.755], [2.118, 10.392, 12.794], [0.583, 5.66, 12.585], [3.432, 0.632, 10.58], [3.613, 6.975, 6.428], [4.194, 3.087, 10.88], [6.077, 5.983, 10.911], [6.135, 9.835, 6.357], [8.645, 6.396, 10.196], [0.512, 7.299, 9.193], [0.001, 3.519, 13.486], [0.296, 9.447, 7.955], [5.799, 5.492, 6.732], [6.781, 2.625, 14.823], [1.378, 9.525, 10.398], [1.433, 0.167, 22.104], [5.267, 8.921, 21.625], [8.812, 5.784, 18.288], [0.064, 0.17, 23.577], [3.054, 8.85, 18.2], [9.27, 1.916, 23.204], [1.432, 7.167, 22.103], [9.27, 8.915, 23.207], [0.302, 10.227, 15.067], [6.333, 5.292, 18.016], [1.35, 1.976, 17.985], [6.395, 0.162, 20.074], [5.313, 7.17, 23.583], [7.273, 7.166, 18.042], [8.124, 0.166, 23.633], [4.957, 5.337, 19.483], [2.544, 1.917, 21.821], [10.469, 5.319, 19.359], [3.889, 3.576, 19.552], [1.286, 5.254, 17.861], [0.065, 7.17, 23.578], [8.124, 3.667, 23.631], [4.017, 8.915, 23.208], [6.681, 7.167, 22.109], [3.782, 7.002, 19.519], [0.017, 5.422, 21.62], [2.542, 0.259, 18.103], [7.792, 1.917, 21.821], [6.111, 9.04, 18.061], [3.908, 0.223, 19.649], [7.602, 3.752, 18.047], [1.432, 3.667, 22.104], [4.761, 8.834, 19.544], [8.124, 7.166, 23.634], [5.313, 0.169, 23.582], [7.793, 5.418, 21.82], [3.121, 3.134, 15.981], [5.231, 1.896, 19.539], [7.795, 8.916, 21.821], [5.313, 3.669, 23.583], [4.016, 5.416, 23.209], [0.728, 7.22, 19.743], [1.176, 3.699, 20.002], [4.017, 1.916, 23.21], [7.597, 10.457, 18.385], [6.342, 7.135, 19.892], [0.018, 8.921, 21.621], [5.266, 5.422, 21.626], [3.929, 7.609, 16.064], [0.064, 3.668, 23.576], [2.872, 3.668, 23.631], [9.326, 3.412, 19.019], [8.604, 8.572, 18.799], [0.071, 1.941, 19.541], [6.79, 1.846, 18.18], [6.682, 0.166, 22.11], [9.49, 8.189, 16.223], [9.212, 0.425, 19.546], [6.458, 3.656, 19.968], [2.872, 0.166, 23.632], [2.688, 6.958, 17.501], [0.017, 1.922, 21.619], [2.546, 8.917, 21.817], [1.258, 0.148, 19.96], [9.269, 5.417, 23.206], [6.681, 3.667, 22.109], [5.266, 1.922, 21.625], [2.641, 3.667, 17.885], [0.586, 9.721, 17.649], [2.871, 7.166, 23.631], [10.382, 9.086, 19.506], [2.544, 5.417, 21.819], [10.371, 7.279, 15.664], [7.51, 0.639, 13.096], [3.816, 5.314, 17.65], [2.181, 3.876, 12.586], [1.202, 7.327, 15.961], [10.437, 1.353, 13.498], [0.892, 4.307, 12.93], [2.282, 9.214, 14.704], [5.191, 7.492, 15.493], [6.305, 0.356, 12.745], [8.711, 0.129, 16.735], [7.887, 1.574, 14.072], [8.677, 10.444, 12.472], [6.936, 5.674, 14.534], [3.169, 0.39, 16.035], [5.15, 9.087, 12.474], [6.334, 7.152, 16.246], [5.352, 7.575, 14.164]]}, "structure_after_r2SCAN": {"cell_angstrom": [10.5, 10.5, 29.0], "elements": "O O Si Si O O O O O Si O O O Si Si Si O O Si O Si O O Si O Si O Si O O O O O O O Si Si O Si O Si Si Si O O O Si Si O Si O O O O Si O O Si O O O O O O Si O O O O O Si O Hf O O O O Hf Hf Hf O O O O O Hf O Hf O Hf O O O O Hf Hf O O Hf O O O Hf Hf Hf O O O O Hf O O Hf O O Hf Hf O O O O O O O O Hf O Hf O O O O Hf O O O Hf Hf O Hf O O Hf O B B O O O Ca B Ca B O O O O Ca O Ca O O", "tags": "010111000101001111101011001110110110000000100001010000011011101101010011221212221111212121112222121211121222112221121122122111121112122122211212111111111111111111", "positions_angstrom": [[4.548, 9.423, 6.408], [9.839, 3.446, 9.51], [1.286, 8.733, 9.017], [0.711, 2.619, 9.831], [5.303, 1.63, 15.306], [8.194, 5.789, 12.597], [8.358, 1.677, 8.578], [8.595, 7.397, 7.871], [8.01, 4.345, 7.683], [4.526, 6.556, 10.39], [7.079, 8.586, 5.918], [0.837, 1.545, 11.09], [4.397, 6.359, 8.795], [4.321, 5.8, 7.298], [7.464, 6.49, 11.278], [8.75, 8.896, 11.767], [9.78, 7.899, 12.585], [9.642, 6.278, 14.691], [9.71, 6.32, 13.065], [0.946, 1.65, 8.56], [9.376, 7.505, 9.286], [2.76, 8.645, 8.329], [5.891, 1.328, 9.8], [3.814, 1.694, 15.917], [8.089, 6.135, 5.692], [7.242, 4.876, 6.338], [9.128, 8.889, 10.178], [4.335, 1.812, 9.912], [7.314, 8.074, 11.782], [6.336, 0.711, 5.436], [4.335, 8.046, 10.79], [3.436, 5.596, 11.102], [6.229, 2.314, 7.475], [6.089, 3.603, 13.685], [7.307, 3.339, 15.965], [0.662, 1.818, 6.949], [0.393, 9.435, 6.342], [3.767, 2.085, 8.41], [6.037, 2.273, 5.878], [2.039, 2.406, 6.373], [8.977, 3.139, 8.147], [6.831, 1.205, 8.476], [1.959, 0.281, 11.233], [0.237, 0.528, 6.043], [6.647, 10.227, 7.855], [4.456, 2.57, 5.737], [3.451, 2.866, 6.992], [9.772, 9.669, 16.225], [1.895, 8.942, 5.9], [2.936, 4.087, 11.179], [9.952, 2.892, 6.864], [6.951, 3.549, 5.366], [3.434, 4.455, 7.274], [9.718, 8.455, 5.749], [8.378, 7.651, 6.284], [3.847, 1.752, 17.607], [1.838, 3.745, 10.014], [3.227, 8.516, 6.755], [2.009, 10.431, 12.785], [0.487, 5.526, 12.525], [3.405, 0.669, 10.601], [3.613, 6.975, 6.428], [4.204, 3.114, 10.863], [6.025, 5.949, 10.901], [6.135, 9.835, 6.357], [8.622, 6.361, 10.164], [0.512, 7.299, 9.193], [0.064, 3.445, 13.625], [0.296, 9.447, 7.955], [5.799, 5.492, 6.732], [6.599, 2.513, 14.689], [1.369, 9.53, 10.396], [1.094, 0.101, 21.964], [4.928, 8.856, 21.485], [8.539, 5.713, 18.16], [-0.275, 0.105, 23.437], [2.797, 8.79, 18.054], [8.931, 1.851, 23.065], [1.093, 7.101, 21.963], [8.931, 8.85, 23.067], [0.118, 10.112, 14.966], [6.06, 5.238, 17.883], [1.103, 1.917, 17.85], [6.088, 0.069, 19.922], [4.974, 7.104, 23.443], [7.004, 7.095, 17.906], [7.785, 0.101, 23.493], [4.671, 5.258, 19.336], [2.206, 1.851, 21.681], [10.21, 5.244, 19.203], [3.596, 3.496, 19.38], [1.054, 5.188, 17.738], [-0.274, 7.104, 23.438], [7.785, 3.602, 23.492], [3.678, 8.85, 23.068], [6.342, 7.102, 21.969], [3.51, 6.927, 19.351], [-0.322, 5.357, 21.48], [2.275, 0.192, 17.95], [7.454, 1.852, 21.681], [5.839, 8.959, 17.903], [3.618, 0.176, 19.497], [7.333, 3.7, 17.916], [1.093, 3.602, 21.964], [4.494, 8.784, 19.391], [7.785, 7.1, 23.494], [4.974, 0.103, 23.442], [7.454, 5.352, 21.68], [2.903, 3.026, 15.779], [4.948, 1.828, 19.387], [7.456, 8.851, 21.681], [4.974, 3.603, 23.444], [3.678, 5.351, 23.07], [0.439, 7.15, 19.638], [0.864, 3.626, 19.887], [3.678, 1.85, 23.07], [7.329, 10.39, 18.235], [6.05, 7.078, 19.759], [-0.321, 8.856, 21.481], [4.928, 5.356, 21.486], [3.748, 7.55, 15.958], [-0.275, 3.603, 23.436], [2.533, 3.602, 23.492], [9.075, 3.336, 18.823], [8.325, 8.502, 18.664], [-0.195, 1.874, 19.392], [6.532, 1.783, 18.06], [6.343, 0.1, 21.97], [9.274, 8.086, 16.094], [8.928, 0.365, 19.393], [6.161, 3.597, 19.828], [2.533, 0.101, 23.492], [2.473, 6.889, 17.362], [-0.322, 1.856, 21.479], [2.207, 8.852, 21.677], [0.97, 0.084, 19.825], [8.93, 5.351, 23.066], [6.342, 3.602, 21.969], [4.927, 1.857, 21.486], [2.406, 3.59, 17.662], [0.317, 9.656, 17.535], [2.532, 7.101, 23.491], [10.095, 9.017, 19.371], [2.206, 5.352, 21.679], [10.181, 7.183, 15.582], [7.481, 0.566, 13.057], [3.581, 5.225, 17.478], [2.181, 3.838, 12.584], [1.01, 7.282, 15.879], [10.43, 1.3, 13.456], [0.888, 4.218, 12.961], [2.104, 9.11, 14.586], [4.985, 7.405, 15.348], [6.289, 0.315, 12.638], [8.45, 0.006, 16.586], [7.796, 1.502, 14.048], [8.66, 10.35, 12.503], [6.61, 5.548, 14.303], [2.953, 0.294, 15.898], [5.113, 9.07, 12.422], [6.147, 7.062, 16.062], [5.1, 7.454, 14.008]]}, "run_times": ["melt and quench of 2 cells with the learned potential PET-MAD, 64 runs (162 atoms): 2,116 to 6,489 s each on 4 vCPUs (AMD EPYC, Intel Xeon).", "r²SCAN relaxation, 128 runs (162 atoms): 113 to 1,052 s each on 16 vCPUs (AMD EPYC, Intel Xeon).", "HSE06 single point, 4 runs (162 atoms): 430 to 796 s each on 16 vCPUs (AMD EPYC, Intel Xeon)."]}